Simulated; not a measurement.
{"formula": "ZrTi3Rh6", "space_group": "P2_1/m", "property": "plasma frequency and Fermi velocity", "method": {"name": "r²SCAN", "program": "The DFT code and BoltzTraP2 26.3.1", "known_error": "In our tests on 28 metals, its plasma frequencies missed the measured ones by 13% in the median and were mostly too high, most of all in the magnets Fe and FeSn, at 1.7 and 2.6 times the measured."}, "notes": ["BoltzTraP2 interpolated the bands from 1392 irreducible k-points. The sums over the Fermi surface are at 300 K, without spin–orbit coupling. The plasma frequency is Drude's, unscreened. All electrons are taken to have one mean free path λ, which isn't calculated. Correlations that make electrons heavier are left out."], "values": {"plasma_frequency_eV": 2.59, "rms_fermi_velocity_1e5_m_per_s": 2.62, "resistivity_times_mean_free_path_1e-16_ohm_m2": 21.0, "lowest_plasma_frequency_eV": 2.44, "highest_plasma_frequency_eV": 2.7, "resistivity_times_mean_free_path_along_best_axis_1e-16_ohm_m2": 18.9, "resistivity_times_mean_free_path_along_worst_axis_1e-16_ohm_m2": 25.0}, "structure": {"cell": {"a": 8.129, "b": 4.091, "c": 9.083, "beta": 96.48}, "sites": [["Zr", "2e", 0.0603, 0.25, 0.3776], ["Ti", "2e", 0.2443, 0.25, 0.0466], ["Ti", "2e", 0.4404, 0.25, 0.6049], ["Ti", "2e", 0.6603, 0.25, 0.1762], ["Rh", "2e", 0.1724, 0.25, 0.7273], ["Rh", "2e", 0.3887, 0.25, 0.3169], ["Rh", "2e", 0.5286, 0.25, 0.8946], ["Rh", "2e", 0.7332, 0.25, 0.483], ["Rh", "2e", 0.8411, 0.25, 0.7901], ["Rh", "2e", 0.9348, 0.25, 0.0851]], "relaxed_in": "r²SCAN", "starting_structure": "a calculated one from the Alexandria database"}, "ground_state": {"method": "r²SCAN", "program": "dft", "energy_above_hull_meV_per_atom": 20, "magnetic_order": "none"}, "notes_on_the_results": {"notes": ["The plasma frequency is 2.70 eV at 8° from the normal to the bc plane, 2.64 at 8° from c and 2.44 along b, with a root mean square of 2.59. On their own k-mesh, these sums have 0.56 states per eV and atom at the Fermi level.", "The resistivity times λ is 18.9 × 10⁻¹⁶ Ω m² at 15° from the normal to the bc plane, 20.1 at 15° from c and 25.0 along b, with a harmonic mean of 21.0."]}, "run_times": {"this_property": ["r²SCAN single point with band energies, 9 runs (20 atoms, 150 k-points): from 38 s to 2.8 min (both of those: bands at 320 k-points) on 16 vCPUs, summing to 12 min.", "BoltzTraP2, band interpolation and Boltzmann transport, 4 runs (20 atoms): from 3 s (10 bands, 72 irreducible k-points) to 13 s (11 bands, 1,392 irreducible k-points) on 4 vCPUs (AMD EPYC), summing to 23 s.", "Together these used 3.3 vCPU-hours."]}}